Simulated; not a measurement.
{"formula": "RbNiAsF6", "space_group": "P3", "property": "effective masses", "method": {"name": "r²SCAN+U without spin–orbit coupling or phonons, as the bare bands' conductivity masses, averaged over each edge's carriers at 300 K", "program": "The DFT code and BoltzTraP2 26.3.1"}, "notes": ["A carrier's mass is the harmonic mean over directions.", "The distance to the next band is the least at one k-point, among the states within 0.1 eV of the edge.", "A density-of-states mass is that of one band with both spins which would hold as many carriers.", "The moments are held in their order, which a real crystal may have lost at 300 K. Another order, even of nearly the same energy, can halve or double a heavy mass.", "Values are capped at 50 mₑ. A heavier mass is only rough, and the interpolation's noise can make it far too light.", "These masses can depend strongly on the U, and with the same U two codes differed by a quarter in one of our tests. Real carriers in such a crystal may hop as small polarons, which are left out.", "Coordinates of k are in the reciprocal axes of the conventional cell.", "The remaining notes are on the crystal's structure and ground state.", "In our tests on five chlorides and bromides, the gap in r²SCAN with a U was up to 1.5 eV too narrow. We have tested no fluoride, whose gap may be several eV too narrow.", "r²SCAN+U can choose the wrong magnetic order, or give one to a crystal that really has none."], "caution": "Some of these results are doubtful; see the notes after them.", "values": {"electron_mass_mₑ": 16, "electron_masses_by_direction_mₑ": {"in the ab plane": 14, "along c": 21}, "electron_density_of_states_mass_mₑ": 12, "effective_density_of_conduction_states_at_300_K_per_cm3": 1.1e+21, "conduction_bottom_at": "L", "distance_to_the_next_conduction_band_of_its_spin_eV": 0.08, "distance_to_the_conduction_bottom_of_the_other_spin_eV": 0.79, "hole_mass_mₑ": 13, "hole_masses_by_direction_mₑ": {"in the ab plane": 9.1, "along c": "over 50"}, "hole_density_of_states_mass_mₑ": 13, "effective_density_of_valence_states_at_300_K_per_cm3": 1.2e+21, "valence_top_at": "near k = (0.66, −0.32, 0.22)", "distance_to_the_next_valence_band_of_its_spin_eV": 0.79, "distance_to_the_valence_top_of_the_other_spin_eV": 0.11}, "structure": {"cell": {"a": 5.518, "c": 5.814}, "sites": [["Rb", "1a", 0, 0, 0], ["Ni", "1b", "1/3", "2/3", 0.4817], ["As", "1c", "2/3", "1/3", 0.4969], ["F", "3d", 0.0461, 0.3465, 0.6473], ["F", "3d", 0.4348, 0.4, 0.2938]], "relaxed_in": "r²SCAN+U (U = 2.4 eV on Ni)", "starting_structure": "a calculated one from the Alexandria database"}, "ground_state": {"method": "r²SCAN+U", "program": "dft", "energy_above_hull_meV_per_atom": 135, "magnetic_order": "ferromagnetic", "kind_of_order_is_decided_in_this_method": false}, "notes_on_the_results": {"notes": ["Holes, whose edge lies at a point near k = (0.66, −0.32, 0.22): 9.09 mₑ in the ab plane and 240 along c, with a harmonic mean of 13.4. Their density-of-states mass, that of one band with both spins which would hold as many carriers as all their valleys do, is 13.2 mₑ. At the edge's own wavevector, the next band of its spin lies 0.92 eV lower. Among the states within 0.1 eV of the edge, that vertical distance falls to about 0.79 eV. The other spin's edge lies about 0.11 eV lower.", "The remaining notes are on the crystal's structure and ground state.", "The crystal's relaxation began in space group P1 with 9 atoms in the primitive cell, and ended within 0.03 Å of the higher symmetry of space group P3.", "Started from a learned potential's guess instead, DFT relaxes the crystal into another form, with space group C2 and 16.80 Å³ per atom, which is 3 meV per atom lower.", "The magnetic order is undecided, since the lowest states are too close to rank with confidence.", "The gap depends on the order: in r²SCAN+U and on the same k-points, another state, with opposed spins and no net moment, has a gap that is 0.09 eV wider."], "on_the_method": {"known_error": "We have no test on magnets or on bands as narrow as its electrons' and holes', whose masses depend strongly on the functional and the U, and whose real carriers often hop as small polarons."}}, "run_times": {"this_property": ["r²SCAN+U single point with band energies, 5 runs (9 atoms, 320 k-points, spin-polarised): from 43 s (bands at 1 k-point) to 72 s (bands at 320 k-points) on 16 vCPUs (Intel Xeon), summing to 4.9 min.", "BoltzTraP2, band interpolation and Boltzmann transport (9 atoms, 4 bands, 460 irreducible k-points): 6 s on 4 vCPUs (AMD EPYC).", "Together these used 78 vCPU-minutes."]}}